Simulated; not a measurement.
{"formula": "Ti4TaPt5", "space_group": "P4/mmm", "property": "plasma frequency and Fermi velocity", "method": {"name": "r²SCAN", "program": "The DFT code and BoltzTraP2 26.3.1", "known_error": "In our tests on 28 metals, its plasma frequencies missed the measured ones by 13% in the median and were mostly too high, most of all in the magnets Fe and FeSn, at 1.7 and 2.6 times the measured."}, "notes": ["BoltzTraP2 interpolated the bands from 3366 irreducible k-points. The sums over the Fermi surface are at 300 K, without spin–orbit coupling. The plasma frequency is Drude's, unscreened. All electrons are taken to have one mean free path λ, which isn't calculated. Correlations that make electrons heavier are left out.", "These are the figures of the magnetic order that is given, and can change much with that order.", "The remaining notes are on the crystal's structure and ground state.", "r²SCAN can give a metal moments that are too large, or that the real one lacks, and can choose the wrong order."], "caution": "The crystal's structure or ground state is in some doubt; see the notes after the results.", "values": {"plasma_frequency_eV": 5.18, "rms_fermi_velocity_1e5_m_per_s": 5.31, "resistivity_times_mean_free_path_1e-16_ohm_m2": 10.3, "lowest_plasma_frequency_eV": 4.91, "highest_plasma_frequency_eV": 5.31, "resistivity_times_mean_free_path_along_best_axis_1e-16_ohm_m2": 9.61, "resistivity_times_mean_free_path_along_worst_axis_1e-16_ohm_m2": 12.0}, "structure": {"cell": {"a": 2.811, "c": 19.633}, "sites": [["Ti", "2g", 0, 0, 0.2033], ["Ti", "2g", 0, 0, 0.4011], ["Ta", "1a", 0, 0, 0], ["Pt", "1d", 0.5, 0.5, 0.5], ["Pt", "2h", 0.5, 0.5, 0.1035], ["Pt", "2h", 0.5, 0.5, 0.3025]], "relaxed_in": "r²SCAN", "starting_structure": "a calculated one from the Alexandria database"}, "ground_state": {"method": "r²SCAN", "program": "dft", "energy_above_hull_meV_per_atom": 14, "magnetic_order": "antiferromagnetic", "kind_of_order_is_decided_in_this_method": false}, "notes_on_the_results": {"notes": ["The plasma frequency is 5.31 eV in the ab plane and 4.91 along c, with a root mean square of 5.18. On their own k-mesh, these sums have 0.56 states per eV and atom at the Fermi level.", "The resistivity times λ is 9.61 × 10⁻¹⁶ Ω m² in the ab plane and 12.0 along c, with a harmonic mean of 10.3.", "The remaining notes are on the crystal's structure and ground state.", "The magnetic order is undecided, since the lowest states are too close to rank with confidence."]}, "run_times": {"this_property": ["r²SCAN single point with band energies, 33 runs (20 atoms, 512 k-points, spin-polarised): from 56 s (bands at 49 k-points) to 2.0 min (bands at 234 k-points) on 16 vCPUs (AMD EPYC), summing to 50 min.", "BoltzTraP2, band interpolation and Boltzmann transport, 5 runs (20 atoms): from 8 s (50 bands, 49 irreducible k-points) to 37 s (54 bands, 1,300 irreducible k-points) on 4 vCPUs (AMD EPYC), summing to 84 s.", "BoltzTraP2, band interpolation and Boltzmann transport (20 atoms, 54 bands, 3,366 irreducible k-points): 90 s on 32 vCPUs (AMD EPYC).", "Together these used 14 vCPU-hours."]}}